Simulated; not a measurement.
{"fragment": "O", "formula": "O", "covered_by": "hfac*, 2 in the cell, or 1.3 a nm²", "abbreviations": {"hfac": "hexafluoroacetylacetonate, C5HO2F6"}, "face": "Rh(111)", "about": "Part of a network of reactions for the thermal atomic layer deposition of Rh on itself. The slab was cut from the crystal at rev-vdW-DF2's lattice (a = 3.811 Å), and is 6.6 Å thick, with its lowest 50% of atoms held. In rev-vdW-DF2's tests of this slab with Cl, CO and an adatom, a finer k-mesh than the energies' moved an energy of adsorption by up to 0.01 eV (0.6%), a wider cell (where the site was the same) by 0.04 eV (2.1%), and more held layers by 0.06 eV (3.0%), where the percentages are of those energies' mean size. The clean slab has no moment in rev-vdW-DF2, but r²SCAN+rVV10 has a magnetic state that is 3 meV an atom lower, which isn't used.", "method": "Plane-wave PAW DFT in our DFT code. rev-vdW-DF2 made the structures and vibrations, from starts that learned potentials proposed, and r²SCAN+rVV10, optB88-vdW and RPBE are single points on those structures. optB88-vdW is close kin to rev-vdW-DF2, so their agreement shows little. RPBE has no dispersion, so it binds large fragments too weakly, to the slab and to each other. A star marks what is adsorbed. Energies are electronic, with no zero-point energy unless they say so. PET-MAD ran with D3 dispersion. The slab is Rh100, with its lowest 50 atoms held, in a cell of 1.57 nm² by 25 Å, with a dipole correction. Its k-mesh is 2×2 shifted for structures and 3×3 for energies, which are extrapolated from a Gaussian smearing of 0.2 eV. Each energy had a search for lower electronic states. rev-vdW-DF2's also tested for a magnet, and the other methods have spin only where it found one. In a bond or a structure the slab's atoms are marked (s) and the layer's (l), and z is from the slab's highest atom under the layer alone. Atoms count as bonded within 1.22 times the sum of their covalent radii plus 0.1 Å, and hollows of different stacking aren't told apart. Wavenumbers are with the slab held still, so by the reduced mass the stretch of a bond to one of its atoms is too low, by up to about half where that atom is much the lighter. The layer is held still too, so the stretch of a heavy atom's bond to one of its light atoms can be several times too low. The layer's copies are spectators, and whatever the equation names is added to them. Every structure has that same count, which stay whole on the slab but are arranged anew, and its energy is taken against the layer alone, as its own search arranged it, which needn't be the lowest way. What is added can squeeze the spectators into the rest of a small cell, which can cost more than on a wide face at this coverage. Only a metal atom that is added, bare or in a complex, may bond to spectators, and not if one of its ligands is their like. Any other bond to one counts as another species, and so as another step. Whether such a layer would form, or last at a process's temperature, isn't tested here.", "the_layer_alone_in_rev-vdW-DF2": {"copies_by_their_bonds": {"C to 1 Rh (×3); O to 1 Rh; O to 2 Rh": 2}}, "known_errors": ["Against 9 binding energies of H, O and small molecules on Ru, Rh and Ir, derived from measurements, the mean absolute error was 0.33 eV (29% of the mean size) in rev-vdW-DF2, 0.49 (43%) in r²SCAN+rVV10, 0.33 (29%) in optB88-vdW and 0.29 (25%) in RPBE. In rev-vdW-DF2, all of them were too strong. RPBE's error is mostly that of NH₃ and two alkanes, which it binds too weakly or not at all. In rev-vdW-DF2, 7 differences between them of over 0.2 eV (0.61 on average) were 25% off, and 100% had the right sign. So rev-vdW-DF2 missed our pass mark (0.2 eV and 25%, with differences under 50% off and 85% right in sign). Trends between faces are barely tested. No measured case had a halogen, a precursor or a large ligand, or was on Mo or a compound.", "That check is of clean faces. Among spectators only two values were checked, water's binding among O on Ru and CO's barrier to burning among O on Rh (with 0.44 of a layer, against the measured 0.5), and the mean absolute error was 0.18 eV (20% of the mean size) in rev-vdW-DF2, 0.33 (37%) in r²SCAN+rVV10, 0.18 (21%) in optB88-vdW and 0.27 (30%) in RPBE. These are too few for a pass.", "A lower arrangement may exist. A fragment that is no step's reactant has seldom had such a start.", "Of 161 random states and tops on covered faces, a search twice as long from another seed found one lower by over 0.1 eV for 29 (18%), by 1.12 eV at most, and only a higher one for 25. It found one for 1 of the 2 that had none.", "In 14 random cases with no spin in the narrower cells, VASP's r²SCAN+rVV10 gave the saddles' heights over their two ends within 0.008 eV of this program's on average (1.0% of their mean size), and 0.04 eV at worst."], "search": "The learned potential PET-MAD relaxed 73 starts, and then 32 changes to the lowest. Some were set aside, as it bonded to a spectator (3 starts); a spectator broke up (1 start). Another learned potential relaxed the lowest again. DFT relaxed 4 of the proposed structures.", "reaction": "H2O(g) → O* + H2(g)", "its_energy_eV": {"covered": {"rev-vdW-DF2": 0.26, "r²SCAN+rVV10": 0.23, "optB88-vdW": 0.2, "RPBE": 0.71, "range": "0.51 eV, 146% of their mean size (0.06 eV without RPBE)", "signs": "agree"}, "clean": {"rev-vdW-DF2": 0.21, "r²SCAN+rVV10": 0.17, "optB88-vdW": 0.16, "RPBE": 0.61}}, "rise_from_the_clean_face_eV": {"rev-vdW-DF2": 0.05, "r²SCAN+rVV10": 0.06, "optB88-vdW": 0.04, "RPBE": 0.1, "range": "0.06 eV, of values near zero (0.02 eV without RPBE)", "signs": "agree"}, "in_rev-vdW-DF2": {"bonded": "O to 3 Rh", "bonded_on_the_clean_face": "O to 3 Rh", "bonds_to_the_slab_Å": {"O1–Rh(s)": [1.99, 1.99, 2.0]}, "bader_charge_e": -0.73, "work_function_eV": {"the_layer_alone": 5.93, "with_it": 5.99}, "wavenumbers_cm-1": "346 354 492", "to_the_nearest_spectators_Å": ["O1–F(l) 3.19", "O1–F(l) 3.55"], "structure_Å": "O1 0.00 0.00 1.07; Rh(s) 0.01 -1.57 -0.16; Rh(s) -1.35 0.80 -0.16; Rh(s) 1.36 0.77 -0.17; F(l) 2.44 0.71 3.00; F(l) -0.19 3.23 2.52"}, "notes": ["Some of the clean face's values are from a cell of another width."], "run_times": ["a search for a fragment's layers with the learned potential PET-MAD (184 atoms): 4,902 s on 16 vCPUs (AMD EPYC).", "anneals by molecular dynamics, and relaxations with a learned potential, and not DFT (128 atoms): 99 s on one shared H100.", "relaxations with a learned potential, and not DFT, 2 runs (128 to 129 atoms): 1 to 2 s each on one shared H100.", "rev-vdW-DF2 relaxation of a slab in our DFT code, 8 runs (128 to 129 atoms): 159 to 428 s each on 16 vCPUs (AMD EPYC, Intel Xeon).", "rev-vdW-DF2 single point on a slab in our DFT code, with a search for lower electronic states, 4 runs (128 to 129 atoms): 104 to 2,424 s each on 16 vCPUs (AMD EPYC, Intel Xeon).", "a search for a fragment's poses with the learned potential PET-MAD (101 atoms): 51 s on 16 vCPUs (AMD EPYC).", "a search for a fragment's poses among spectators with the learned potential PET-MAD (129 atoms): 344 s on 16 vCPUs (AMD EPYC).", "r²SCAN+rVV10 single point on a slab in our DFT code, with a search for lower electronic states, 2 runs (128 to 129 atoms): 728 to 762 s each on 16 vCPUs (Intel Xeon).", "optB88-vdW single point on a slab in our DFT code, with a search for lower electronic states, 2 runs (128 to 129 atoms): 272 to 548 s each on 16 vCPUs (Intel Xeon).", "RPBE single point on a slab in our DFT code, with a search for lower electronic states, 2 runs (128 to 129 atoms): 91 to 237 s each on 16 vCPUs (AMD EPYC, Intel Xeon).", "rev-vdW-DF2 force constants of an adsorbate by finite differences in our DFT code (129 atoms): 544 s on 16 vCPUs (Intel Xeon)."]}